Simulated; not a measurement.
{"material": "amorphous Si₉₁N₉ at 2.327 g/cm³", "family": "covalent amorphous films", "design": {"base": "Si", "second": "N", "second_percent": 9, "third": null, "third_percent": 0, "fourth": null, "fourth_percent": 0, "packing": 97}, "nominal_atomic_percent": {"N": 9.0, "Si": 91.0}, "method": "One cell of this glass, which learned potentials quenched from the melt and DFT then relaxed. One cell's values scatter about the glass's. Springs hindered gas molecules from forming while it was hot, and where there is Si they also hinder any O from bonding to C or H. The density is an input. So fast a quench leaves far more dangling bonds than a real film has, and the composition may really crystallise or unmix. VASP then calculated the cells in r²SCAN+rVV10 at one k-point, without spin. A cell counts as relaxed if no force is over 0.15 eV/Å. A learned potential proposes how the ions follow a strain or a field, and directions in which it slides are pinned. That can leave one cell's modulus a fifth too high. The moduli are Voigt's averages, an upper bound. Neighbours are counted within 0.4 Å of the sum of their covalent radii but not across four-membered rings, and their means are over the atoms other than hydrogen. The mean bond length averages each kind of bond's median, and leaves out bonds to hydrogen. The formation energy is from the elements' crystals and molecules, whose runs had their own cutoff and k-meshes, with no correction. The electrons' responses are plain r²SCAN's. The spectrum is of independent electrons on a finer mesh, with the empty bands raised by HSE06's shift. The index is at 633 nm, from ε∞ in a finite field, with that spectrum's dispersion. A defect's absorption can pull a cell's index below √ε∞.", "check_against_measurements": {"summary": "Against measurements on deposited films, at their measured densities, this method's mean error, and its root-mean-square error in a change, were: Young's modulus 15% high and 31% (9 cases, and 4 with no value); index 31% high and 76% (10 cases, and 7 with no value); dielectric constant κ 4% low and 23% (13 cases, and 1 with no value). Over amorphous materials of all sorts, they were 1% high and 2% for 50 bond lengths, and 1% high and 13% for 53 coordination numbers. The index did no better than predicting no change. No formation energy or thermal conductivity was compared.", "properties": {"Young's modulus": {"bar": "missed, with an error in a change of 31%, against a bar of 22% and 143% for predicting no change", "least_change_taken_as_resolved": "37%"}, "dielectric constant κ": {"bar": "missed, with an error in a change of 23%, against a bar of 15% and 40% for predicting no change", "least_change_taken_as_resolved": "27%"}, "mean bond length": {"bar": "missed, with an error in a change of 2.7% among films, against a bar of 2% and 22% for predicting no change", "least_change_taken_as_resolved": "4%"}, "mean coordination number": {"bar": "missed, with an error in a change of 13% (15% among films), against a bar of 10% and 69% for predicting no change", "least_change_taken_as_resolved": "17%"}}, "failed": {"refractive index": "an error in a change of 76%, against a bar of 3.5% and 18% for predicting no change"}}, "atoms_in_the_cell": {"N": 8, "Si": 89}, "density_g_per_cm3": 2.327, "youngs_modulus_gpa": 128.813, "mean_coordination": 3.897, "mean_bond_length_angstrom": 2.288, "formation_energy_ev_per_atom": 0.101, "pressure_gpa": -0.652, "bulk_modulus_gpa": 81.725, "shear_modulus_gpa": 52.054, "failures": [], "structure_from_the_learned_potential": {"cubic_cell_side_angstrom": 12.306, "positions_angstrom": {"N": [[8.201, 6.092, 2.772], [6.017, 4.258, 2.849], [0.768, 11.187, 3.145], [2.581, 8.567, 9.637], [5.702, 6.926, 3.745], [3.212, 5.165, 7.642], [0.832, 6.33, 7.016], [6.07, 6.339, 0.996]], "Si": [[3.957, 6.636, 3.924], [3.58, 0.345, 2.544], [9.411, 11.204, 2.159], [12.013, 4.745, 0.48], [7.766, 7.848, 10.463], [11.411, 9.737, 8.864], [3.553, 0.597, 4.899], [8.494, 4.079, 7.577], [0.931, 6.346, 1.65], [4.094, 3.642, 7.518], [1.542, 11.84, 1.757], [11.418, 6.438, 6.715], [7.055, 1.292, 4.344], [3.242, 2.593, 1.931], [6.098, 3.479, 4.411], [0.521, 11.471, 9.517], [5.525, 11.23, 2.235], [10.103, 10.917, 12.147], [1.216, 0.647, 7.892], [5.556, 9.624, 0.543], [6.064, 10.86, 10.948], [2.773, 6.654, 0.111], [9.822, 6.67, 10.315], [9.729, 2.12, 7.032], [7.425, 5.007, 5.751], [9.215, 3.047, 12.277], [5.354, 3.466, 1.435], [6.371, 8.17, 4.784], [11.051, 2.819, 1.503], [3.417, 3.939, 10.39], [6.356, 3.593, 8.622], [12.121, 3.823, 8.996], [3.951, 2.946, 5.273], [5.605, 12.081, 5.558], [10.308, 2.115, 10.308], [6.165, 6.789, 6.729], [9.287, 1.541, 4.867], [5.942, 0.875, 11.191], [9.302, 10.793, 8.506], [1.835, 11.631, 6.076], [11.919, 9.37, 0.062], [5.439, 5.138, 10.161], [11.987, 8.318, 2.136], [4.576, 10.636, 9.127], [0.404, 2.235, 4.698], [6.959, 7.711, 0.373], [9.726, 8.882, 2.654], [1.126, 3.973, 10.997], [0.179, 1.08, 0.747], [1.089, 9.53, 3.524], [7.404, 0.266, 2.241], [2.017, 2.221, 12.258], [6.728, 1.335, 9.068], [2.462, 10.272, 10.167], [11.748, 8.031, 10.477], [8.275, 10.15, 10.537], [3.468, 8.714, 1.013], [2.189, 3.565, 3.9], [1.135, 9.338, 5.799], [1.155, 5.699, 3.871], [9.827, 5.412, 12.259], [9.003, 0.828, 8.79], [1.809, 7.096, 5.762], [12.107, 2.338, 7.077], [4.002, 8.406, 8.609], [10.745, 3.097, 3.837], [8.675, 8.45, 4.71], [1.602, 5.481, 8.332], [5.971, 7.168, 9.087], [10.299, 5.331, 8.485], [10.218, 11.769, 4.444], [1.706, 7.14, 10.2], [8.891, 7.04, 1.466], [11.46, 0.26, 11.152], [6.504, 5.89, 2.615], [5.2, 10.117, 4.289], [8.944, 6.154, 4.347], [1.866, 10.177, 0.138], [11.372, 8.86, 6.702], [9.508, 10.138, 6.102], [3.33, 8.874, 3.391], [7.091, 1.985, 0.609], [3.297, 1.609, 8.51], [0.229, 12.166, 4.486], [11.124, 5.35, 4.567], [3.831, 6.628, 6.859], [3.747, 1.641, 10.824], [4.916, 5.372, 0.131], [5.115, 0.183, 7.823]]}}, "structure_relaxed_by_dft": {"cubic_cell_side_angstrom": 12.306, "positions_angstrom": {"N": [[8.209, 6.093, 2.769], [5.999, 4.27, 2.822], [0.784, 11.173, 3.162], [2.597, 8.573, 9.602], [5.725, 6.935, 3.729], [3.506, 5.244, 7.419], [0.976, 6.121, 7.111], [6.084, 6.34, 0.97]], "Si": [[3.968, 6.67, 3.897], [3.577, 0.355, 2.511], [9.41, 11.203, 2.18], [11.899, 4.762, 0.623], [7.731, 7.863, 10.451], [11.458, 9.733, 8.905], [3.568, 0.534, 4.878], [8.482, 4.098, 7.575], [0.916, 6.348, 1.675], [4.257, 3.653, 7.387], [1.539, 11.83, 1.757], [11.544, 6.294, 6.823], [7.06, 1.294, 4.332], [3.195, 2.603, 1.887], [6.089, 3.477, 4.374], [0.576, 11.491, 9.54], [5.524, 11.254, 2.195], [10.094, 10.893, 12.157], [1.237, 0.653, 7.881], [5.53, 9.642, 0.512], [6.03, 10.925, 10.942], [2.765, 6.658, 0.132], [9.794, 6.688, 10.326], [9.713, 2.108, 7.067], [7.425, 5.015, 5.725], [9.166, 3.07, 0.034], [5.32, 3.475, 1.414], [6.443, 8.232, 4.681], [10.996, 2.797, 1.579], [3.057, 4.084, 10.111], [6.375, 3.596, 8.622], [11.741, 3.582, 9.269], [3.961, 2.883, 5.202], [5.653, 12.062, 5.545], [10.245, 2.051, 10.405], [6.294, 6.903, 6.675], [9.275, 1.505, 4.914], [5.834, 0.965, 11.164], [9.347, 10.777, 8.528], [1.831, 11.595, 6.086], [11.92, 9.347, 0.076], [5.256, 5.124, 10.092], [12.0, 8.327, 2.166], [4.578, 10.666, 9.109], [0.389, 2.231, 4.764], [6.949, 7.743, 0.354], [9.752, 8.877, 2.628], [0.9, 4.081, 11.113], [0.123, 1.057, 0.805], [1.106, 9.514, 3.559], [7.399, 0.287, 2.218], [1.893, 2.25, 12.219], [6.718, 1.332, 9.048], [2.492, 10.279, 10.174], [11.764, 7.994, 10.505], [8.25, 10.164, 10.539], [3.456, 8.71, 1.04], [2.168, 3.542, 3.896], [1.147, 9.278, 5.832], [1.189, 5.681, 3.879], [9.774, 5.438, 12.274], [8.99, 0.806, 8.81], [1.824, 7.011, 5.792], [12.093, 2.354, 7.185], [4.019, 8.431, 8.557], [10.716, 3.08, 3.904], [8.735, 8.444, 4.684], [2.039, 5.46, 8.365], [5.964, 7.16, 9.052], [10.262, 5.312, 8.532], [10.238, 11.749, 4.471], [1.762, 7.139, 10.227], [8.874, 7.063, 1.465], [11.472, 0.218, 11.189], [6.514, 5.892, 2.597], [5.221, 10.143, 4.255], [8.969, 6.152, 4.344], [1.861, 10.169, 0.13], [11.424, 8.751, 6.784], [9.592, 10.07, 6.126], [3.352, 8.912, 3.415], [7.044, 2.0, 0.587], [3.32, 1.683, 8.419], [0.231, 12.157, 4.507], [11.144, 5.341, 4.602], [3.985, 6.76, 6.684], [3.635, 1.805, 10.744], [4.913, 5.388, 0.1], [5.112, 0.197, 7.787]]}}, "run_times": ["melt and quenches on learned NEPs in LAMMPS, and an anneal on PET-MAD-S 1.6, 6 runs (97 to 104 atoms): 4,532 to 6,489 s each on 4 vCPUs (AMD EPYC, Intel Xeon).", "r²SCAN+rVV10 relaxation in VASP, 6 runs (97 to 104 atoms): 517 to 2,589 s each on 16 vCPUs (AMD EPYC).", "r²SCAN response to a field in VASP, with no result, 2 runs: 70 to 86 s each on 16 vCPUs (AMD EPYC, Intel Xeon).", "r²SCAN+rVV10 elastic constants in VASP, 6 runs (97 to 104 atoms): 830 to 1,962 s each on 16 vCPUs (AMD EPYC).", "HSE06 levels in VASP, 4 runs (98 to 104 atoms): 149 to 842 s each on 16 vCPUs (AMD EPYC, Intel Xeon).", "r²SCAN optical spectrum in VASP, 4 runs (98 to 104 atoms): 864 to 1,171 s each on 16 vCPUs (AMD EPYC, Intel Xeon).", "r²SCAN response to a field in VASP, 2 runs (98 to 103 atoms): 1,573 to 3,395 s each on 16 vCPUs (AMD EPYC, Intel Xeon).", "r²SCAN+rVV10 force constants in VASP, 2 runs (98 to 103 atoms): 938 to 1,057 s each on 16 vCPUs (AMD EPYC)."]}